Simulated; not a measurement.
{"formula": "Ti8ON7", "space_group": "Fm-3m", "property": "surface energy and work function", "of": {"face": "(3 1 1)", "terminations": ["Ti (out of 3 Ti), with Ti at 0.09 Å beneath it as cut", "2 Ti (out of 3 Ti), with 4 N at 0.61 Å beneath it as cut"]}, "method": {"name": "r²SCAN on a slab", "program": "dft", "known_error": "In our r²SCAN tests, work functions were 0.2 eV too low on average and up to 0.7 (37 faces of 16 crystals), and five elements' mean surface energies within 21% of measurement; compounds' are untested."}, "notes": ["The surface stress is rough: in our test on one face of a metal, it went from 0.8 to 1.9 N/m with the mesh and the thickness.", "The cut shares one plane's atoms unevenly between the two sides, and a face that ends in a whole plane can have very different values.", "The cut breaks 26.8 Ti–N (2.03 to 2.12 Å) and 6.7 Ti–O (2.22 Å) bonds per nm², for the two new faces together.", "The slab's two sides differ, so its energy and stress are their means, and any pair of numbers is in the order of the terminations.", "The slab is bare and stoichiometric. A learned potential (PET-OMat) chose its cut and starting positions, from which r²SCAN relaxed it, with its middle held. A reconstruction may have been missed, and no other thickness was tried."], "values": {"mean_surface_energy_J_per_m2": 2.46, "work_function_eV": [3.56, 3.65], "mean_tensile_surface_stress_averaged_over_directions_N_per_m": 1.1, "outer_atoms_move_out_from_slab_middle_A": [{"Ti": -0.25}, {"Ti": -0.22}]}, "structure": {"cell": {"a": 8.483}, "sites": [["Ti", "8c", 0.25, 0.25, 0.25], ["Ti", "24e", 0.2612, 0, 0], ["O", "4a", 0, 0, 0], ["N", "4b", 0.5, 0.5, 0.5], ["N", "24d", 0, 0.25, 0.25]], "relaxed_in": "r²SCAN", "starting_structure": "an ordered model of a disordered alloy, made by putting other elements into a structure from the Materials Project or the Crystallography Open Database and relaxing it with the learned potential PET-OMat", "slab": {"atoms": 64, "thickness_A": 10.2, "surface_cell": {"a": 6.0, "b": 10.39, "gamma": 106.8}}}, "ground_state": {"method": "r²SCAN", "program": "dft", "energy_above_hull_meV_per_atom": 2, "magnetic_order": "none"}, "notes_on_the_results": {"notes": ["Another cut of this face gives 2.57 J/m², as the mean of its two sides.", "Another cut of this face gives 2.6 J/m², as the mean of its two sides."]}, "run_times": {"this_property": ["The learned potential PET-OMat, first guess at the structure, which DFT may not use (16 atoms): 12 s on 4 vCPUs (AMD EPYC).", "The learned potential PET-OMat, screening and relaxations of candidate slabs, 4 runs: from 40 s (at most 112 atoms, 1 face) to 97 s (at most 200 atoms, 1 face) on 16 vCPUs (AMD EPYC), summing to 4.6 min.", "r²SCAN relaxation in a fixed cell, 5 runs (cell with vacuum): from 19 s (48 atoms, 49 k-points, 5 steps) to 2.8 min (64 atoms, 28 k-points, 6 steps) on 16 vCPUs (AMD EPYC), summing to 9.3 min.", "r²SCAN single point, 6 runs: from 25 s (48 atoms, 100 k-points, cell with vacuum) to 2.8 min (64 atoms, 60 k-points, cell with vacuum) on 16 vCPUs (AMD EPYC), summing to 11 min.", "r²SCAN single point, 2 runs (16 atoms): 71 s (1,400 k-points) and 3.3 min (1,600 k-points) on 4 vCPUs.", "Together these used 7.0 vCPU-hours.", "These runs were for 5 cuts of its faces together."]}}